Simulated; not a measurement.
{"formula": "GdOsIrSi2", "space_group": "I-4m2", "property": "Bader charges", "method": {"name": "r²SCAN, with Bader's analysis of the density", "program": "our DFT code", "known_error": "In our tests on over 100 crystals, our DFT code's and VASP's mean charges of an element differed by 0.01 e in the median, and by about 0.3 e at most, in perchlorates, where our DFT code's match a calculation with all the electrons."}, "notes": ["A Bader charge is not an oxidation state: in a salt it's usually smaller, and in an alloy it also counts how the atoms share the space.", "Our own script averages the atoms' charges, and gives any maximum of the density on a bond between two like atoms of a non-metal or metalloid to those atoms.", "Electrons between the atoms, as in an electride, count as an atom's unless the density has a maximum there.", "The values leave out spin–orbit coupling.", "The remaining notes are on the crystal's structure and ground state.", "r²SCAN can choose the wrong magnetic order in a metal."], "values": {"mean_charges_e": {"Gd": 1.68, "Os": -1.5, "Ir": -1.68, "Si": 0.75}, "mean_basin_volumes_Å3": {"Gd": 16.2, "Os": 21.5, "Ir": 21.8, "Si": 12.1}}, "structure": {"cell": {"a": 4.136, "c": 9.777}, "sites": [["Gd", "2a", 0, 0, 0], ["Os", "2c", 0, 0.5, 0.25], ["Ir", "2d", 0, 0.5, 0.75], ["Si", "4e", 0, 0, 0.3723]], "relaxed_in": "r²SCAN", "starting_structure": "a calculated one from the Open Quantum Materials Database"}, "ground_state": {"method": "r²SCAN", "program": "our DFT code", "energy_above_hull_meV_per_atom": 0, "magnetic_order": "antiferromagnetic"}, "run_times": {"this_property": ["Our DFT code, r²SCAN single point with Bader charges (10 atoms, 576 k-points, spin-polarised): 51 s on 16 vCPUs (AMD EPYC)."]}}